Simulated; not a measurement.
{"formula": "TaTc", "space_group": "Pm-3m", "property": "relaxed structure and formation energy", "method": {"name": "r²SCAN", "program": "our DFT code", "known_error": "On alloys and other crystals with few anions or none in our tests, it missed measured formation enthalpies by 0.05 eV per atom and volumes by 1.5% on average. Its competing phases and elements may have used one too. Put on one zero, their energies agreed within 0.13 meV per atom in nine of ten, but about one magnetic run in fifty ended in another state."}, "notes": ["A learned potential took the relaxation's first steps, and DFT finished it. No distortion of lower symmetry was looked for, except any that an order of spins or orbitals brings, so the crystal may be unstable against one.", "The values with spin–orbit coupling rest on a further run, with no atom moved. All the others leave it out. In our tests on six compounds, our DFT code and VASP differed by 0.01 eV per atom on average in the coupling's effect on the formation energy.", "The hull is built from a list of measured and predicted phases of these elements, in the same method. Most of those were relaxed by a learned potential and then loosely by DFT, which in a few left the potential's cell as it was.", "In our tests the cohesive energies of 22 transition metals missed by 0.4 eV per atom on average, and a compound carries its elements' errors in proportion.", "The density takes Tc's mass number as 98.", "The states at the Fermi level are averaged over about 0.1 eV.", "The formation energy is relative to bcc Ta and hcp Tc.", "Our list of phases has no other structure of this formula, so none was compared.", "Technetium has no stable isotope, so this crystal is radioactive."], "values": {"formation_energy_eV_per_atom": -0.58, "energy_above_hull_meV_per_atom": 0, "cohesive_energy_eV_per_atom": 7.69, "band_gap_eV": 0.0, "states_at_fermi_level_per_eV_per_atom": 0.21, "unenhanced_sommerfeld_coefficient_mJ_per_K2_per_mol_of_atoms": 0.5, "density_g_per_cm3": 14.52, "volume_Å3_per_atom": 15.94, "magnetic_order": "none", "formation_energy_with_spin_orbit_eV_per_atom": -0.59, "band_gap_with_spin_orbit_eV": 0.0, "states_at_fermi_level_with_spin_orbit_per_eV_per_atom": 0.21, "dimensions_of_bonding": 3, "is_polar": false, "nearest_neighbours_Å": {"Ta–Tc": 2.75}, "neighbours": {"Ta": "8 Tc at 2.75 Å and 6 Ta at 3.17 Å", "Tc": "8 Ta at 2.75 Å and 6 Tc at 3.17 Å"}, "lowest_mixture_of_other_formulas": [{"formula": "Ta3Tc2", "space_group": "P4/mmm", "share_of_atoms": 0.833, "formation_energy_eV_per_atom": -0.478, "structure_is_by_analogy": true}, {"formula": "Tc", "share_of_atoms": 0.167}], "energy_above_that_mixture_meV_per_atom": -181}, "measured": ["Measured at an unlisted temperature: a = 3.172 Å (Darby et al., Journal of the Less-Common Metals 4, 558, 1962; COD 1527277). The relaxed volume is 0.1% smaller.", "Measured: volume 15.96 Å³/atom (diffraction)."], "structure": {"cell": {"a": 3.171}, "sites": [["Ta", "1a", 0, 0, 0], ["Tc", "1b", 0.5, 0.5, 0.5]], "relaxed_in": "r²SCAN", "before_relaxation": {"source": "a measured one from the Crystallography Open Database", "space_group": "Pm-3m", "cell": {"a": 3.172}, "sites": [["Ta", "1a", 0, 0, 0], ["Tc", "1b", 0.5, 0.5, 0.5]]}}, "notes_on_the_results": {"notes": ["The relaxed crystal is itself among the listed phases, one from the Materials Project, and the Materials Project or the COD lists a sample in its space group.", "No lower state came from starting with parallel spins.", "Its electrons could fill whole bands, but these overlap the next by at least 1.91 eV."]}, "run_times": {"relaxation_and_ground_state": ["Our DFT code, r²SCAN single point, 4 runs (2 atoms): from 3 s (7×7×7 k-mesh, spin-polarised) to 4 s (13×13×13 k-mesh, light settings) on 4 vCPUs (Intel Xeon 6975P-C), summing to 14 s.", "Our DFT code, r²SCAN relaxation (2 atoms, 2,916 k-points, 4 steps): 6 s on 4 vCPUs (Intel Xeon 6975P-C).", "Our DFT code, r²SCAN relaxation (2 atoms, 6,912 k-points, 4 steps): 3 s on one H100 GPU.", "Our DFT code, r²SCAN single point with band energies (2 atoms, 1,372 k-points, bands at 231 k-points): 5 s on 4 vCPUs (Intel Xeon 6975P-C).", "Our DFT code, r²SCAN single point with density of states (2 atoms, 4,394 k-points): 6 s on 4 vCPUs (Intel Xeon 6975P-C).", "Our DFT code, r²SCAN+SOC single point with density of states (2 atoms, 4,394 k-points): 16 s on 16 vCPUs (Intel Xeon).", "Together these used 6.3 vCPU-minutes and 3 s of an H100."]}}